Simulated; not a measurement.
{"material": "amorphous Si₈₀Ta₂₀ oxynitride with 10% N", "family": "silicate, aluminate and oxynitride glasses", "design": {"Al": 0, "Mg": 0, "Sr": 0, "La": 0, "Y": 0, "Sc": 0, "Ta": 20, "Ti": 0, "nitrogen": 10}, "nominal_atomic_percent": {"Si": 26.67, "Ta": 6.67, "O": 60.0, "N": 6.67}, "method": "A learned potential (a NEP fitted to r²SCAN) cooled 16 melts of about 401 atoms from 4010 K at 7 K/ps in LAMMPS. Anions were kept from pairing in the melts, and any percentage of N in the name is of the anions. The densities and neighbours are the potential's, at 300 K, over the 16 that stayed amorphous. The mean coordination counts the anions around a cation, which lie within 2.1 Å of Si and 2.6 Å of Ta, or 0.1 Å more for nitrogen. The neighbours are counted in the same way. The rest are means over small cells, which the potential quenched faster. r²SCAN in the DFT code relaxed the atoms without spin, in a cell whose volume the potential had set, and HSE06 was run on the result. A gap lies between a cell's highest filled and lowest empty levels at Γ, so tail and defect states count. The formation energy is from the elements' crystals and O₂ and N₂ molecules, with no correction. The quench is many orders of magnitude faster than any real melt's, and the glass has no hydrogen or pores, so a deposited film may be denser or lighter. This composition may crystallise, unmix or lose nitrogen when it is really melted.", "check_against_measurements": {"summary": "This method's density was compared with 56 measurements on bulk silicate, aluminate and oxynitride glasses, of which 23 were new after the potential's last refit. It was 4% low on average and 11% low at worst, in the only glass with Ta, and a change between two glasses was off by 3.7% (root mean square). Only one glass had Ti, and every one with nitrogen also had Mg, Sr, Sc, Y or La. The number density is the same quantity over the known mean mass, so it has the same errors. No deposited film was compared, and nor was any gap, formation energy or coordination number.", "properties": {"density": {"bar": "met", "least_change_taken_as_resolved": "8%"}, "number density": {"bar": "met", "least_change_taken_as_resolved": "8%"}}}, "density_g_per_cm3": {"mean": 3.312, "standard_error": 0.019}, "atoms_per_nm3": {"mean": 66.305, "standard_error": 0.403}, "mean_coordination": {"mean": 4.19, "standard_error": 0.006}, "formation_energy_ev_per_atom": {"mean": -2.688, "standard_error": 0.011}, "r2scan_gap_ev": {"mean": 3.034, "standard_error": 0.254}, "hse06_gap_ev": {"mean": 4.022, "standard_error": 0.259}, "each_glass_density_g_per_cm3": [3.34, 3.323, 3.249, 3.334, 3.406, 3.212, 3.301, 3.381, 3.346, 3.354, 3.4, 3.276, 3.146, 3.403, 3.306, 3.218], "neighbours": {"Si": {"O": {"number": 3.533, "distance_angstrom": 1.628}, "N": {"number": 0.469, "distance_angstrom": 1.726}}, "Ta": {"O": {"number": 4.068, "distance_angstrom": 1.952}, "N": {"number": 0.874, "distance_angstrom": 1.997}}}, "small_cells": {"asked": 6, "relaxed": 6, "with_hse06": 6, "whose_relaxation_ended_early": 0, "with_crystalline_order": 0}, "run_times": ["a learned potential's quench at 7 K/ps in LAMMPS, 4 melts to a run, 4 runs (399 to 402 atoms): 3,984 to 4,121 s each on 4 vCPUs (AMD EPYC).", "a learned potential's quench of 6 small cells in LAMMPS (78 atoms): 296 s on 4 vCPUs (AMD EPYC).", "r²SCAN relaxation, 6 runs (78 to 81 atoms): 50 to 89 s each on 16 vCPUs (AMD EPYC).", "r²SCAN single point, 6 runs (78 to 81 atoms): 8 to 10 s each on 16 vCPUs (AMD EPYC, Intel Xeon).", "HSE06 single point, 6 runs (78 to 81 atoms): 13 to 26 s each on 16 vCPUs (AMD EPYC, Intel Xeon)."]}